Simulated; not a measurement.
{"formula": "InAlAs2", "space_group": "R3m", "property": "point defect", "of": {"defect": "In on Al's site"}, "method": {"name": "HSE06 supercell at one k-point, with the atoms held where r²SCAN+rVV10 left them after a search in PBEsol, and corrected for its size", "program": "VASP 6.6.1, with our DFT code for the band gap and the permittivities, and pydefect 0.10.1 for the correction", "known_error": "This sort of defect wasn't checked systematically, but donors' levels deeper than 0.1 eV were 0.3 eV from measured ones on average, and anion vacancies' 0.5 eV."}, "notes": ["Charges from +2 to −2 were calculated, in a supercell of 48 atoms whose images lie 11.0 Å apart. There, at one mean-value k-point, away from Γ, VASP relaxed 15 defect structures with PBEsol, and then, with r²SCAN+rVV10, the best at each charge that the defect held. A relaxation stops, often at its first step in the second functional, once it is predicted to gain under 4 meV more in the first or 8 meV in the second, and that gain is counted. One that runs out of steps may have up to 50 meV left. The size correction (after Kumagai and Oba) uses a static permittivity of 12.2.", "VASP then ran HSE06 on one of the defect's structures and on the perfect cell, with the atoms held. Those are the states that were stable in r²SCAN or might become so, and the hybrid hasn't tested any other charge. The valence-band top is the perfect cell's highest level, moved by r²SCAN's step from its k-point to the true top, and the gap of 1.4 eV is HSE06's by our DFT code.", "An electron that might trap itself beside it wasn't sought. Only the nearest neighbours are listed, so longer bonds may be left out."], "caution": "The crystal's structure or ground state is in some doubt; see the notes after the results.", "values": {"host_band_gap_eV": 1.38, "stable_charges": [0], "transition_levels": []}, "structure": {"cell": {"a": 4.149, "c": 20.368}, "sites": [["In", "3a", 0, 0, 0], ["Al", "3a", 0, 0, 0.4989], ["As", "3a", 0, 0, 0.1293], ["As", "3a", 0, 0, 0.6186]], "relaxed_in": "r²SCAN+rVV10", "starting_structure": "a guess, made by putting other elements into another crystal's structure, and relaxing or resizing it with learned potentials"}, "ground_state": {"method": "r²SCAN+rVV10", "program": "our DFT code", "energy_above_hull_meV_per_atom": 25, "magnetic_order": "none"}, "notes_on_the_results": {"notes": ["The defect is neutral at every Fermi level, with no level found in the gap. No positive state was found to be stable in the gap. No negative state was found to be stable in the gap.", "Counting from the valence-band top, the study from r²SCAN+rVV10's energies, in the same gap, has no level in the gap.", "At a charge of 0, it has 4 As at 2.60 to 2.66 Å, where Al had 4 As at 2.44 to 2.51 Å.", "The remaining notes are on the crystal's structure and ground state.", "The crystal lies 25 meV per atom above another structure of this formula, one from Alexandria in space group I-42d.", "At its size, the gap in r²SCAN+rVV10 is typically 20 to 40% too narrow, by our tests, and can be under half the real one."]}, "run_times": {"this_property": ["Our DFT code, r²SCAN single point, 2 runs (4 atoms): 5 s (108 k-points) and 5 s (392 k-points) on 4 vCPUs (AMD EPYC).", "Our DFT code, r²SCAN single point with band energies, 3 runs (4 atoms): from 5 s (108 k-points, bands at 68 k-points) to 6 s (196 k-points, bands at 4 k-points) on 4 vCPUs (AMD EPYC), summing to 17 s.", "Our DFT code, HSE06 single point with band energies (4 atoms, 196 k-points, bands at 1 k-point): 26 s on 16 vCPUs (AMD EPYC).", "Our DFT code, r²SCAN DFPT Γ-point phonons, permittivity and Born charges with their ground state (4 atoms, 256 k-points, 1,372-point k-mesh for the density and further k-points of its own for the field's response): 38 s on 16 vCPUs (AMD EPYC).", "pydefect, finite-size charge corrections, 14 runs: 2 s each on 4 vCPUs (Intel Xeon), summing to 28 s.", "Its runs, timed or not, include those on the perfect crystal, and the semilocal search for the defect's structures."]}}